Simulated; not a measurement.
{"formula": "Sr2IrPt3Si4", "space_group": "P-4m2", "property": "relaxed structure and formation energy", "method": {"name": "r²SCAN", "program": "our DFT code", "known_error": "On alloys and other crystals with few anions or none in our tests, it missed measured formation enthalpies by 0.05 eV per atom and volumes by 1.5% on average. Its competing phases and elements may have used any of our builds. Put on one zero, their energies agreed within 0.13 meV per atom in nine of ten, but about one magnetic run in fifty ended in another state."}, "notes": ["A learned potential took the relaxation's first steps, and DFT finished it. No distortion of lower symmetry was looked for, except any that an order of spins or orbitals brings, so the crystal may be unstable against one.", "The values with spin–orbit coupling rest on a further run, with no atom moved. All the others leave it out. In our tests on six compounds, our DFT code and VASP differed by 0.01 eV per atom on average in the coupling's effect on the formation energy.", "The hull is built from a list of measured and predicted phases of these elements, in the same method. Most of those were relaxed by a learned potential and then loosely by DFT, which in a few left the potential's cell as it was.", "In our tests the cohesive energies of 22 transition metals missed by 0.4 eV per atom on average, and a compound carries its elements' errors in proportion.", "The states at the Fermi level are averaged over about 0.1 eV.", "A label such as Pt1 counts that element's sites, in the structure's order.", "The formation energy is relative to fcc Sr (ferromagnetic in r²SCAN, unlike the real metal; the moments lower that metal by about 8 meV per Sr atom), fcc Ir, fcc Pt and diamond Si.", "Our list of phases has no other structure of this formula, so none was compared."], "values": {"formation_energy_eV_per_atom": -0.963, "energy_above_hull_meV_per_atom": 30, "cohesive_energy_eV_per_atom": 5.61, "band_gap_eV": 0.0, "states_at_fermi_level_per_eV_per_atom": 0.35, "unenhanced_sommerfeld_coefficient_mJ_per_K2_per_mol_of_atoms": 0.82, "density_g_per_cm3": 9.84, "volume_Å3_per_atom": 17.96, "magnetic_order": "none", "formation_energy_with_spin_orbit_eV_per_atom": -0.951, "band_gap_with_spin_orbit_eV": 0.0, "states_at_fermi_level_with_spin_orbit_per_eV_per_atom": 0.35, "dimensions_of_bonding": 3, "is_polar": false, "nearest_neighbours_Å": {"Pt–Si": 2.45, "Ir–Si": 2.48, "Sr–Pt": 3.21}, "neighbours": {"Sr": "6 Pt (4 at 3.21 and 2 at 3.35 Å), 8 Si (4 at 3.23 and 4 at 3.27 Å) and 2 Ir at 3.35 Å", "Ir": "4 Si at 2.48 Å, 4 Pt at 2.96 Å and 4 Sr at 3.35 Å", "Pt1": "4 Si at 2.48 Å, 4 Ir at 2.96 Å and 4 Sr at 3.35 Å", "Pt2": "5 Si (4 at 2.45 and 1 at 2.53 Å) and 4 Sr at 3.21 Å", "Si1 and Si2": "4 Pt at 2.45 Å, 4 Si at 2.96 Å and 4 Sr at 3.27 Å", "Si3": "2 Ir at 2.48 Å, 3 Pt (2 at 2.48 and 1 at 2.53 Å) and 4 Sr at 3.23 Å"}, "shortest_distances_of_other_pairs_Å": {"Pt–Pt": 3.91}, "lowest_mixture_of_other_formulas": [{"formula": "SrPt2Si2", "space_group": "C2/c", "share_of_atoms": 0.75, "formation_energy_eV_per_atom": -1.004, "structure_is_from": "our own calculations"}, {"formula": "SrIr2Si2", "space_group": "I4/mmm", "share_of_atoms": 0.25, "formation_energy_eV_per_atom": -0.959, "structure_is_by_analogy": true}], "energy_above_that_mixture_meV_per_atom": 30}, "structure": {"cell": {"a": 4.184, "c": 10.26}, "sites": [["Sr", "2g", 0, 0.5, 0.2554], ["Ir", "1a", 0, 0, 0], ["Pt", "1b", 0.5, 0.5, 0], ["Pt", "2g", 0, 0.5, 0.6244], ["Si", "1c", 0.5, 0.5, 0.5], ["Si", "1d", 0, 0, 0.5], ["Si", "2g", 0, 0.5, 0.8709]], "relaxed_in": "r²SCAN", "before_relaxation": {"source": "a calculated one from the Alexandria database", "space_group": "P-4m2", "cell": {"a": 4.207, "c": 10.326}, "sites": [["Sr", "2g", 0, 0.5, 0.2554], ["Ir", "1a", 0, 0, 0], ["Pt", "1b", 0.5, 0.5, 0], ["Pt", "2g", 0, 0.5, 0.6251], ["Si", "1c", 0.5, 0.5, 0.5], ["Si", "1d", 0, 0, 0.5], ["Si", "2g", 0, 0.5, 0.8707]]}}, "notes_on_the_results": {"notes": ["The relaxed crystal is itself among the listed phases, one from Alexandria.", "No lower state came from starting with parallel or opposed spins."]}, "run_times": {"relaxation_and_ground_state": ["The learned potential PET-MAD, first guess at the structure, which DFT may not use (10 atoms): 9 s on 4 vCPUs (AMD EPYC).", "Our DFT code, r²SCAN single point, 8 runs (10 atoms): from 9 s (196 k-points, light settings) to 22 s (486 k-points) on 4 vCPUs (AMD EPYC), summing to 2.2 min.", "Our DFT code, r²SCAN single point, 3 runs (20 atoms, spin-polarised, light settings): from 13 s (100 k-points) to 22 s (128 k-points) on 16 vCPUs (AMD EPYC), summing to 51 s.", "Our DFT code, r²SCAN relaxation (10 atoms, 200 k-points, 6 steps): 25 s on 4 vCPUs (AMD EPYC).", "Our DFT code, r²SCAN single point with band energies (10 atoms, 256 k-points, bands at 126 k-points): 14 s on 16 vCPUs (AMD EPYC).", "Our DFT code, r²SCAN single point with density of states (10 atoms, 147 k-points, 1,176-point k-mesh for the density of states): 19 s on 4 vCPUs (AMD EPYC).", "Our DFT code, r²SCAN+SOC single point with density of states (10 atoms, 147 k-points, 1,176-point k-mesh for the density of states): 38 s on 16 vCPUs (AMD EPYC).", "Together these used 40 vCPU-minutes."]}}